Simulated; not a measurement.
{"formula": "CaMn2O4", "space_group": "Pbcm", "property": "sound speeds, the Debye temperature, and rough estimates of the thermal conductivity", "method": {"name": "Christoffel's equation for sound, starting from the crystal as relaxed in r²SCAN+U (U = 1.7 eV on Mn)", "program": "dft", "run_in": "r²SCAN+U", "by_quantity": ["Debye temperature, longitudinal speed of sound, transverse speed of sound: r²SCAN+U, from the elastic constants"], "in_general": "The elastic constants, from strained cells in the ground state's own method, give the speeds and the Debye temperature. Cahill's model gives the conductivity of a glass, and Slack's formula a rough one for the crystal, with no scattering calculated and the anharmonicity guessed from Poisson's ratio. In our test on 51 measured crystals, with r²SCAN's elastic constants, Slack's was typically off by a factor of 2.6, either way. The ground state's own program gives the stresses. Our own scripts fit the elastic constants to them, and apply the published formulas."}, "values": {"longitudinal_sound_speed_of_a_polycrystal_in_km/s": 7.08, "shear_sound_speed_of_a_polycrystal_in_km/s": 4.13, "Debye_mean_of_the_sound_speeds_in_km/s": 4.55, "highest_sound_speed_in_any_direction_in_km/s": 8.21, "lowest_sound_speed_in_any_direction_in_km/s": 3.74, "acoustic_impedance_of_a_polycrystal_in_MRayl": 32.8, "Debye_temperature_from_the_elastic_constants_in_K": 611, "least_lattice_thermal_conductivity_at_300_K_by_Cahill's_model_in_W/(m_K)": 1.36, "lattice_thermal_conductivity_at_300_K_by_Slack's_formula_in_W/(m_K)": 8.4}, "structure": {"cell": {"a": 3.162, "b": 9.994, "c": 9.696}, "sites": [["Ca", "4d", 0.1815, 0.1478, 0.25], ["Mn", "8e", 0.2984, 0.6126, 0.5684], ["O", "4c", 0.093, 0.25, 0], ["O", "4d", 0.3099, 0.8152, 0.25], ["O", "8e", 0.3015, 0.5275, 0.1079]], "relaxed_in": "r²SCAN+U (U = 1.7 eV on Mn)", "starting_structure": "a measured one from the Crystallography Open Database"}, "notes_on_the_results": {"notes": ["Sound, from the elastic constants by the DFT code's r²SCAN+U: in a polycrystal 7.08 km/s lengthwise and 4.13 in shear, from a bulk modulus of 127 GPa, a shear modulus of 79.1 GPa and a density of 4.64 g/cm³. Its acoustic impedance is 32.8 MRayl.", "The three waves' speeds in km/s are 6.54, 3.92 and 3.74 along a; 6.89, 4.58 and 3.92 along b; 8.21, 4.58 and 3.74 along c. Over all directions they range from 3.74 to 8.21.", "Debye temperature: 611 K, from a mean speed of 4.55 km/s, which is over the single crystal's directions and weights the slowest waves most.", "Cahill's model gives 1.36 W/(m K) at 300 K for the conductivity that its lattice would have as a glass, which is roughly the least that it could have.", "Slack's formula gives 8.4 W/(m K) at 300 K, for 28 atoms in the primitive cell and a Grüneisen parameter of 1.46, which is only guessed from Poisson's ratio, 0.24. No scattering of phonons was calculated."]}, "run_times": {"this_calculation": ["r²SCAN+U relaxation in a fixed cell for the elastic constants, 3 runs (56 atoms, 45 k-points, spin-polarised): from 4 s (1 step) to 6 s (4 steps) on one H100 GPU, summing to 16 s.", "r²SCAN+U relaxation in a fixed cell for the elastic constants, 4 runs (56 atoms, 45 k-points, spin-polarised): from 61 s to 96 s (both of those: 4 steps) on 16 vCPUs, summing to 5.4 min.", "Together these used 86 vCPU-minutes and 16 s of an H100."]}}